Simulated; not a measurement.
{"formula": "Ag2MgSnS4", "space_group": "I-4", "property": "shifts of the vibrations at Γ with pressure", "method": {"name": "harmonic modes at Γ, from force constants by perturbation theory in r²SCAN, in cells with 2% less and more volume, with the shape and atoms relaxed", "program": "The DFT code, with our own scripts for the modes and their slopes", "known_error": "In our tests on 14 insulators without moments, half of 62 measured slopes, all under 10 cm⁻¹ per GPa, were met within 0.4, and nine in ten within 1.1."}, "notes": ["A Grüneisen parameter is −d ln ν/d ln V, and a slope is that times the frequency over the bulk modulus, both at zero pressure and 0 K.", "Under 50 cm⁻¹ neither a Grüneisen parameter nor a slope counts as a value, since a small error in the forces can change them much.", "In our tests, two codes' Grüneisen parameters differed by up to 0.15 for lines above 170 cm⁻¹, and mostly by up to 0.4 for those from 90 to 150, and none under 90 was compared. For a line near 90 cm⁻¹ that pressure softens fast, they were −5.9 and −4.4.", "Polar modes are taken at their transverse frequencies.", "The values leave out spin–orbit coupling.", "The remaining notes are on the crystal's structure and ground state.", "r²SCAN puts Cu's and Ag's filled d levels too high, so such a compound's gap is typically 0.6 to 1.1 eV too narrow, and can close."], "structure": {"cell": {"a": 5.84, "c": 11.214}, "sites": [["Ag", "2a", 0, 0, 0], ["Ag", "2c", 0, 0.5, 0.25], ["Mg", "2b", 0, 0, 0.5], ["Sn", "2d", 0, 0.5, 0.75], ["S", "8g", 0.2306, 0.254, 0.6254]], "relaxed_in": "r²SCAN", "starting_structure": "a calculated one from the Alexandria database"}, "values": {"highest_mode_slope_cm-1_per_GPa": 8.8, "highest_mode_gruneisen_parameter": 1.42, "least_gruneisen_parameter_of_modes_from_50_cm-1": 0.1, "modes": [{"frequency_cm-1": 32, "symmetry": "E", "allowed_in": "Raman and infrared", "gruneisen_parameter": null, "slope_cm-1_per_GPa": null, "kinetic_energy_and_motion": "Ag 82%"}, {"frequency_cm-1": 54, "symmetry": "B", "allowed_in": "Raman and infrared", "gruneisen_parameter": 0.9, "slope_cm-1_per_GPa": 0.9, "kinetic_energy_and_motion": "Ag 80%, Sn 16%"}, {"frequency_cm-1": 63, "symmetry": "B", "allowed_in": "Raman and infrared", "gruneisen_parameter": 0.1, "slope_cm-1_per_GPa": 0.1, "kinetic_energy_and_motion": "Ag 59%, Sn 17%"}, {"frequency_cm-1": 88, "symmetry": "E", "allowed_in": "Raman and infrared", "gruneisen_parameter": 0.8, "slope_cm-1_per_GPa": 1.2, "kinetic_energy_and_motion": "Ag 44%, Sn 33%, S 16%"}, {"frequency_cm-1": 153, "symmetry": "E", "allowed_in": "Raman and infrared", "gruneisen_parameter": 0.9, "slope_cm-1_per_GPa": 2.5, "kinetic_energy_and_motion": "S 40%, Mg 26%, Ag 18%"}, {"frequency_cm-1": 184, "symmetry": "B", "allowed_in": "Raman and infrared", "gruneisen_parameter": 0.86, "slope_cm-1_per_GPa": 2.8, "kinetic_energy_and_motion": "S 53%, Sn 24%"}, {"frequency_cm-1": 209, "symmetry": "B", "allowed_in": "Raman and infrared", "gruneisen_parameter": 1.42, "slope_cm-1_per_GPa": 5.2, "kinetic_energy_and_motion": "S 73%, Mg 19%"}, {"frequency_cm-1": 210, "symmetry": "E", "allowed_in": "Raman and infrared", "gruneisen_parameter": 2.15, "slope_cm-1_per_GPa": 8.0, "kinetic_energy_and_motion": "S 86%"}, {"frequency_cm-1": 233, "symmetry": "A", "allowed_in": "Raman", "gruneisen_parameter": 1.68, "slope_cm-1_per_GPa": 6.9, "kinetic_energy_and_motion": "S 100%"}, {"frequency_cm-1": 254, "symmetry": "A", "allowed_in": "Raman", "gruneisen_parameter": 1.52, "slope_cm-1_per_GPa": 6.8, "kinetic_energy_and_motion": "S 100%"}, {"frequency_cm-1": 319, "symmetry": "E", "allowed_in": "Raman and infrared", "gruneisen_parameter": 1.32, "slope_cm-1_per_GPa": 7.4, "kinetic_energy_and_motion": "S 53%, Mg 33%"}, {"frequency_cm-1": 324, "symmetry": "B", "allowed_in": "Raman and infrared", "gruneisen_parameter": 1.5, "slope_cm-1_per_GPa": 8.6, "kinetic_energy_and_motion": "S 59%, Mg 29%"}, {"frequency_cm-1": 333, "symmetry": "A", "allowed_in": "Raman", "gruneisen_parameter": 0.96, "slope_cm-1_per_GPa": 5.7, "kinetic_energy_and_motion": "S 100%; stretches Sn–S"}, {"frequency_cm-1": 349, "symmetry": "E", "allowed_in": "Raman and infrared", "gruneisen_parameter": 1.55, "slope_cm-1_per_GPa": 9.5, "kinetic_energy_and_motion": "S 66%, Mg 27%; stretches Mg–S and Sn–S"}, {"frequency_cm-1": 349, "symmetry": "B", "allowed_in": "Raman and infrared", "gruneisen_parameter": 1.42, "slope_cm-1_per_GPa": 8.8, "kinetic_energy_and_motion": "S 70%, Mg 22%; stretches Mg–S and Sn–S"}], "bulk_modulus_GPa": 57, "percent_change_of_axes_for_1_percent_of_volume": {"a": 0.33, "c": 0.35}}, "ground_state": {"method": "r²SCAN", "program": "dft", "energy_above_hull_meV_per_atom": 5, "magnetic_order": "none"}, "notes_on_the_results": {"notes": ["A separate calculation of its harmonic spectrum, by frozen waves, found no imaginary mode at its own wavevectors."]}, "run_times": {"this_property": ["r²SCAN relaxation in a fixed cell, 5 runs (8 atoms, 200 k-points): from 7 s (1 step) to 13 s (3 steps) on 16 vCPUs (AMD EPYC), summing to 50 s.", "r²SCAN DFPT Γ-point phonons with their ground state, 4 runs (8 atoms): from 26 s (128 k-points) to 68 s (432 k-points) on 16 vCPUs (AMD EPYC), summing to 3.5 min.", "Together these used 69 vCPU-minutes."]}}